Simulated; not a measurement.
{"series": "Ti in place of Al at the grain boundaries of Al3Sc (L12)", "what_changes": "the boundary", "about": "These values are gathered from the members' own records, and the series may have further members that aren't given here. A pair of members is compared in the methods that have both. The methods disagree on it if two put it in opposite orders, each by more than any stated margin, and it's otherwise too close to tell if one is within that margin. Signs are counted likewise. A percentage is null where the mean size is within the margin. Agreement between methods doesn't show that they're right.", "quantities": [{"quantity": "segregation energy, in eV: the guest's lowest form at the boundary less its lowest in the bulk, so negative where it's bound", "methods_and_checks": ["r²SCAN relaxations, from a learned potential's search, with the other methods as single points on those structures, scaled to their own lattices. They're at 0 K, with one guest in a small periodic cell. A guest is kept to its named sort of site, in the bulk too, though it may prefer another. In our tests on 6 cases in conducting compounds, twice the area moved the lowest segregation energy by 0.03 eV on average (3% of the mean size, and at most 0.05 eV), and the change in the work of separation by 0.02 eV on average (2% of the mean size, and at most 0.03 eV). Harder searches on other potentials found a form over 0.05 eV lower, in the bulk or at the boundary, in 1 of 20 random cases, and on the faces in 1 of 20. The wider cells were of NiAl, RuAl and TiN, the searches were in those, ZrN and TaN, and neither had a silicide or an antisite. Too few measurements could be compared to pass or fail our segregation energies in conducting compounds. Against the only one, a loosely measured free energy in NiAl, r²SCAN bound the guest too strongly, by 438% of the measured size."], "members": [{"member": "Σ11 (113)[1-10] symmetric tilt boundary", "r²SCAN": -0.29, "PBEsol": -0.22, "RPBE": -0.19}, {"member": "Σ5 (210)[001] symmetric tilt boundary", "r²SCAN": -0.51, "PBEsol": -0.52, "RPBE": -0.47}, {"member": "Σ3 (112)[1-10] symmetric tilt boundary", "r²SCAN": -1.25, "PBEsol": -1.25, "RPBE": -1.1}, {"member": "Σ5 (310)[001] symmetric tilt boundary", "r²SCAN": -1.29, "PBEsol": -1.42, "RPBE": -1.26}], "agreement": {"margin": 0.05, "all methods": {"on_each_member's_sign": {"agree": 4, "disagree": 0}, "on_each_pair's_order": {"agree": 5, "disagree": 0, "too_close_to_tell": 1}}, "PBEsol against r²SCAN": {"on_each_member's_sign": {"agree": 4, "disagree": 0}, "on_each_pair's_order": {"agree": 5, "disagree": 0, "too_close_to_tell": 1}, "mean_difference": -0.0175, "mean_absolute_difference_as_percent_of_the_mean_size": 6.3, "mean_absolute_difference_in_changes_between_members_as_percent_of_their_mean_size": 16.3}, "RPBE against r²SCAN": {"on_each_member's_sign": {"agree": 4, "disagree": 0}, "on_each_pair's_order": {"agree": 5, "disagree": 0, "too_close_to_tell": 1}, "mean_difference": 0.08, "mean_absolute_difference_as_percent_of_the_mean_size": 9.6, "mean_absolute_difference_in_changes_between_members_as_percent_of_their_mean_size": 11.2}}}, {"quantity": "change in the ideal work of separation, in eV for each guest, when the boundary is parted into two free faces, with the guest in its lowest form on or just under either face", "methods_and_checks": ["r²SCAN relaxations, from a learned potential's search, with the other methods as single points on those structures, scaled to their own lattices. They're at 0 K, with one guest in a small periodic cell. A guest is kept to its named sort of site, in the bulk too, though it may prefer another. In our tests on 6 cases in conducting compounds, twice the area moved the lowest segregation energy by 0.03 eV on average (3% of the mean size, and at most 0.05 eV), and the change in the work of separation by 0.02 eV on average (2% of the mean size, and at most 0.03 eV). Harder searches on other potentials found a form over 0.05 eV lower, in the bulk or at the boundary, in 1 of 20 random cases, and on the faces in 1 of 20. The wider cells were of NiAl, RuAl and TiN, the searches were in those, ZrN and TaN, and neither had a silicide or an antisite. Too few measurements could be compared to pass or fail our changes to cohesion in conducting compounds. r²SCAN had the right sign for 0 of 2 guests that mechanical tests find to strengthen NiAl's boundaries, or for 2 of 2 with the guest left where the cut finds it. No other compound was checked."], "members": [{"member": "Σ11 (113)[1-10] symmetric tilt boundary", "r²SCAN": 0.28, "PBEsol": 0.14, "RPBE": 0.2}, {"member": "Σ5 (210)[001] symmetric tilt boundary", "r²SCAN": 0.29, "PBEsol": 0.22, "RPBE": 0.26}, {"member": "Σ3 (112)[1-10] symmetric tilt boundary", "note": "In r²SCAN, on the faces, the cell without the guest is magnetic, which may be an artefact. ", "r²SCAN": 0.38, "PBEsol": 0.38, "RPBE": 0.31}, {"member": "Σ5 (310)[001] symmetric tilt boundary", "r²SCAN": 0.68, "PBEsol": 0.83, "RPBE": 0.76}], "agreement": {"margin": 0.05, "all methods": {"on_each_member's_sign": {"agree": 4, "disagree": 0}, "on_each_pair's_order": {"agree": 4, "disagree": 0, "too_close_to_tell": 2}}, "PBEsol against r²SCAN": {"on_each_member's_sign": {"agree": 4, "disagree": 0}, "on_each_pair's_order": {"agree": 5, "disagree": 0, "too_close_to_tell": 1}, "mean_difference": -0.015, "mean_absolute_difference_as_percent_of_the_mean_size": 22.1, "mean_absolute_difference_in_changes_between_members_as_percent_of_their_mean_size": 72.9}, "RPBE against r²SCAN": {"on_each_member's_sign": {"agree": 4, "disagree": 0}, "on_each_pair's_order": {"agree": 4, "disagree": 0, "too_close_to_tell": 2}, "mean_difference": -0.025, "mean_absolute_difference_as_percent_of_the_mean_size": 16.0, "mean_absolute_difference_in_changes_between_members_as_percent_of_their_mean_size": 40.3}}}]}